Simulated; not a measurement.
{"material": "amorphous In₇₂Ga₁₂Sn₉Zn₇ oxide", "nominal_atomic_percent": {"Ga": 4.78, "In": 28.69, "O": 60.16, "Sn": 3.59, "Zn": 2.79}, "how_its_cells_were_made": "The learned potential PET-MAD-S 1.6 cooled 6 melts of about 100 atoms (starting temperature 3200 to 3400 K) at 71 to 220 K/ps, with its pressure corrected to DFT's, to 45% of their starting temperature, and then to 300 K in a few ps. VASP, in r²SCAN+rVV10 without spin, then relaxed each glass's atoms and volume at 0 K. Springs kept the hot anions from pairing. So fast a quench leaves more disorder than a real glass has, and the composition may really crystallise or unmix.", "cell": "Number 3 of 6. One cell's values scatter about the glass's.", "atoms_in_the_cell": {"Ga": 5, "In": 29, "O": 61, "Sn": 4, "Zn": 2}, "structure": {"method": "A learned potential's quench, last relaxed in r²SCAN+rVV10 by our DFT code.", "cubic_cell_side_angstrom": 10.97, "positions_angstrom": {"Ga": [[3.93, 5.01, 6.51], [9.28, 4.24, 9.02], [9.54, 7.58, 3.66], [5.37, 9.69, 3.27], [6.92, 4.05, 7.0]], "In": [[6.37, 6.55, 4.65], [3.46, 2.55, 4.12], [10.21, 10.11, 1.27], [0.13, 10.31, 4.59], [8.06, 9.85, 5.56], [9.57, 1.7, 6.66], [7.61, 7.94, 1.04], [8.51, 10.46, 9.06], [10.78, 7.48, 9.38], [9.22, 4.6, 5.06], [1.46, 7.4, 6.68], [1.27, 10.3, 9.81], [2.34, 5.47, 9.75], [5.03, 0.65, 6.07], [3.33, 3.11, 0.88], [2.08, 10.68, 6.82], [5.6, 5.59, 9.94], [1.4, 5.04, 3.77], [8.16, 7.09, 7.7], [4.97, 8.07, 7.58], [4.2, 6.08, 2.17], [7.22, 4.19, 1.82], [4.42, 0.09, 9.22], [10.28, 2.15, 3.21], [0.96, 4.18, 6.82], [7.24, 1.88, 4.11], [0.1, 2.14, 10.25], [2.31, 0.01, 2.09], [10.22, 5.11, 1.12]], "O": [[5.54, 4.12, 8.33], [5.44, 1.39, 7.95], [0.91, 0.55, 0.58], [10.63, 3.17, 8.14], [9.04, 0.71, 4.54], [2.4, 6.82, 3.29], [8.34, 5.97, 1.27], [6.62, 4.0, 10.85], [7.91, 2.94, 5.85], [6.18, 9.82, 1.62], [6.35, 6.84, 8.54], [3.21, 7.72, 1.16], [5.58, 9.35, 9.42], [8.09, 0.18, 7.17], [0.92, 6.06, 8.24], [9.23, 6.04, 9.4], [3.25, 10.1, 10.81], [0.3, 3.85, 2.43], [9.78, 8.74, 5.07], [5.9, 5.28, 2.98], [0.89, 6.16, 0.21], [10.8, 6.62, 2.69], [8.39, 6.33, 4.29], [0.38, 5.83, 5.53], [0.91, 0.9, 3.48], [3.77, 7.09, 9.32], [3.05, 1.18, 5.68], [1.32, 8.86, 8.29], [7.1, 0.86, 10.16], [6.63, 1.97, 2.08], [10.7, 3.14, 5.31], [8.39, 9.7, 0.08], [9.23, 0.91, 1.66], [1.73, 9.04, 5.43], [3.14, 4.23, 2.71], [2.4, 0.76, 8.65], [8.84, 8.79, 2.48], [3.92, 5.03, 0.18], [5.1, 7.88, 3.7], [0.31, 8.7, 0.07], [5.76, 7.16, 0.55], [5.38, 2.35, 4.88], [6.33, 10.64, 4.57], [4.15, 9.95, 7.13], [2.65, 4.17, 5.37], [3.57, 1.61, 2.23], [6.87, 8.12, 6.19], [2.88, 4.28, 7.93], [7.95, 3.07, 8.46], [8.59, 3.5, 3.27], [0.12, 0.27, 6.46], [10.37, 0.39, 9.41], [5.68, 5.08, 5.95], [0.81, 9.36, 2.57], [9.7, 3.58, 10.76], [9.3, 8.63, 8.37], [8.45, 5.21, 6.93], [3.55, 6.87, 6.4], [3.6, 10.01, 3.39], [1.84, 3.33, 10.34], [4.42, 2.08, 10.26]], "Sn": [[7.36, 0.4, 1.09], [6.26, 2.56, 9.46], [1.28, 7.61, 1.66], [4.38, 8.43, 10.72]], "Zn": [[3.16, 8.33, 4.3], [3.07, 2.59, 8.83]]}}, "density": {"method": "The volume that VASP's r²SCAN+rVV10 gave after the learned potential's quench.", "known_error": "It was 4% from the measured density (root mean square) in 45 oxide glasses and dense films.", "g_per_cm3": 6.62}, "thermal_conductivity": {"method": "Calculated by the harmonic theory of Allen and Feldman, in r²SCAN+rVV10 without spin, by our plane-wave PAW DFT code. That relaxed the cell's atoms again at its volume, to 0.003 eV/Å, and found its force constants by perturbation theory, at 500 eV and Γ. They were interpolated to 4×4×4 wavevectors, with the long-ranged forces of the Born charges. A mode's diffusivity sums its couplings to the others by the heat flux, and we gave that sum's delta function a Gaussian's standard deviation of 1 meV, which is four spacings of the lower half of the modes. The modes have Bose–Einstein statistics, and the structure is frozen at every temperature. Anharmonicity, the long free paths of sound waves, any electrons' heat and a film's interfaces are left out.", "known_error": "It usually reads low, and it failed its check on films. For about 55 bulk oxide glasses at room temperature, it gave a median 0.8 of the measured value, and 0.65 to 1.1 for eight in ten. About a quarter of those were measured as diffusivities, which we multiplied by our own heat capacities. For 19 oxide and nitride films the median was 0.8 too, but that range was 0.5 to 1.6, and it predicted the changes between one laboratory's films no better than assuming none. In–Zn and In–Ga–Zn oxides read 0.45 to 0.75, and no oxide of Hf or Zr could be checked. Other temperatures are nearly unchecked, and the cold values can be much lower still, as Si₃N₄'s was at 100 K.", "cautions": ["Some of these results are doubtful; see the notes after them."], "at_300_k_w_per_m_k": 0.794, "along_x_y_and_z_at_300_k_w_per_m_k": [0.732, 0.846, 0.805], "by_temperature_w_per_m_k": {"100 K": 0.454, "150 K": 0.592, "200 K": 0.686, "250 K": 0.75, "300 K": 0.794, "400 K": 0.848, "500 K": 0.876, "600 K": 0.893}, "notes_on_the_results": {"cautions": ["In this cell, the Bragg reflections are near or over our limit for a glass, so there may be some crystalline order."]}}, "dielectric_response": {"method": "Perturbation theory in r²SCAN+rVV10 by our DFT code, on a shifted 2×2×2 mesh, with the ions' part from the harmonic modes at Γ. One soft mode can dominate that part in a cell.", "known_error": "These weren't themselves checked against measurements. In 356 oxide cells both constants were a median 2% above those of a method in VASP, whose static constant erred by about 25% against measured oxides. That one was 1.6 to 1.8 times too high for five of nine films with much La or Zr, and only 0.4 to 0.6 of the four highest measured constants, those of Nb₂O₅, SrTa₂O₆, LaLuO₃ and a bismuth borate.", "electronic_dielectric_constant": 4.36, "static_dielectric_constant": 14.6, "mean_born_charges_e": {"Ga": 2.95, "In": 3.25, "O": -2.12, "Sn": 3.92, "Zn": 2.18}}, "notes_on_the_results": {"remarks": ["2 of the 6 melts showed Bragg peaks at first, and ended amorphous only when cooled again, faster."]}, "run_times": ["r²SCAN+rVV10 relaxation, perturbation theory with a field and Allen–Feldman sums in our DFT code (101 atoms): 741 s on 16 vCPUs (AMD EPYC)."]}